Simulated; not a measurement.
{"material": "amorphous Hf₀.₇Y₀.₃O₁.₈₅ on 4H-SiC", "family": "amorphous insulators on GaN and silicon carbide", "design": {"channel": "4H-SiC", "host": "Hf", "guest": "Y", "share": 0.3, "nitrogen": 0}, "what": "one periodic stack of amorphous Hf₀.₇Y₀.₃O₁.₈₅ and 4H-SiC(0001), with two interfaces", "formula": "Hf23Y10C120H24O73Si120", "method": "Quenched from the melt with the learned potential PET-MAD, and partly relaxed in r²SCAN with the channel's inner planes held. The barriers use this stack's line-up, HSE06 edges for the channel, and dielectric-dependent PBE0 edges for the vibrating glass. The channel is two mirrored halves, whose backs are capped with hydrogen and face each other across a gap.", "check_against_measurements": {"summary": "Barriers for holes were compared with 18 photoemission values from three groups, mostly of simple oxides on GaN. A change of insulator within one group's values was 0.63 eV off, against 1.03 eV for predicting no change, but among the metal oxides alone it was hardly better than predicting no change. Barriers for electrons failed the same check (1.6 eV off, no better than no change), and oxynitrides, the interface's own dipole and the other properties are unchecked.", "properties": {"barrier for holes": {"bar": "missed, with an error in a change of 0.63 eV, where 0.5 was allowed and predicting no change gives 1.03", "least_change_taken_as_resolved": "0.65 eV"}}, "failed": {"barrier for electrons": "an error in a change of 1.63 eV, against a bar of 0.50 and 1.60 for predicting no change"}}, "known_limit": "Against 12 measured cases on GaN and SiC, ten of this method's conduction edges were within about 0.8 eV, as often high as low. MgO's was about 3 eV too low, and that of an oxide of Al and Ti 1.5 eV too high. So a change in the barrier for electrons between insulators was no better than predicting none.", "caveats": ["By our own rule, a cell is partly crystallised if its cations' strongest Bragg peak is over half a perfect crystal's. Glassy ones have 0.15 to 0.4 of it, and some lie between.", "The hybrid's gaps of these glasses can miss those of real films by about 2 eV either way. Silica's is 9.9 eV against a measured 8.9 (Afanas'ev and Stesmans, 2000), and MgO's barriers on GaN are 2.3 eV for holes and 0.1 for electrons, against a measured 1.2 and 2.8 (Supardan and colleagues, 2019)."], "against_photoemission": "This very pair wasn't compared. In the check's HfO₂ on 4H-SiC, the insulator's conduction edge over the channel's valence edge is 0.23 eV above one group's measured value, and the barrier for holes is 0.57 eV above one group's measured value. This design may miss by another amount.", "quench_ps": 13.8, "partly_crystallised": false, "strongest_bragg_peak_of_the_cations": 0.387, "barriers_ev": {"electrons": 0.682, "holes": 2.369}, "r2scan_gap_at_one_k_point_ev": 2.728, "largest_force_left_ev_angstrom": 0.017, "structure_from_learned_potential": {"lattice_angstrom": [[9.228, 5.328, 0.0], [-9.228, 5.328, 0.0], [0.0, 0.0, 44.04]], "sites_fractional": [["Si", 0.0023, 0.5017, 0.6215], ["Si", 0.1711, 0.8376, 0.6236], ["Si", 0.0001, 0.0016, 0.6224], ["Si", 0.1661, 0.3377, 0.6235], ["Si", 0.336, 0.6666, 0.623], ["Si", 0.337, 0.1691, 0.6233], ["Si", 0.5016, 0.4985, 0.6212], ["Si", 0.6655, 0.8281, 0.6222], ["Si", 0.5058, 0.005, 0.6229], ["Si", 0.6704, 0.3357, 0.6203], ["Si", 0.8351, 0.6656, 0.622], ["Si", 0.8392, 0.1726, 0.6216], ["C", 0.171, 0.6711, 0.609], ["C", 0.3369, 0.0027, 0.6089], ["C", 0.1691, 0.1694, 0.6096], ["C", 0.335, 0.5013, 0.6082], ["C", 0.5012, 0.8348, 0.6089], ["C", 0.5004, 0.3323, 0.6077], ["C", 0.6687, 0.6653, 0.6076], ["C", 0.8327, 0.9988, 0.6086], ["C", 0.6695, 0.168, 0.6075], ["C", 0.8363, 0.502, 0.6073], ["C", 0.0029, 0.8349, 0.609], ["C", 0.0032, 0.3368, 0.6069], ["Si", 0.1678, 0.6677, 0.5655], ["Si", 0.3339, 0.0004, 0.5655], ["Si", 0.1672, 0.1674, 0.5657], ["Si", 0.3332, 0.5002, 0.5653], ["Si", 0.4999, 0.8336, 0.5655], ["Si", 0.4994, 0.3326, 0.5649], ["Si", 0.6671, 0.6665, 0.5649], ["Si", 0.833, 0.9996, 0.5654], ["Si", 0.6669, 0.1665, 0.5649], ["Si", 0.8339, 0.5003, 0.5647], ["Si", 0.0006, 0.8336, 0.5655], ["Si", 0.0007, 0.3339, 0.5648], ["C", 0.1667, 0.5, 0.5509], ["C", 0.3333, 0.8333, 0.5509], ["C", 0.1667, 1.0, 0.5509], ["C", 0.3333, 0.3333, 0.5509], ["C", 0.5, 0.6667, 0.5509], ["C", 0.5, 0.1667, 0.5509], ["C", 0.6667, 0.5, 0.5509], ["C", 0.8333, 0.8333, 0.5509], ["C", 0.6667, 1.0, 0.5509], ["C", 0.8333, 0.3333, 0.5509], ["C", 0.0, 0.6667, 0.5509], ["C", 0.0, 0.1667, 0.5509], ["Si", 0.1667, 0.5, 0.5079], ["Si", 0.3333, 0.8333, 0.5079], ["Si", 0.1667, 1.0, 0.5079], ["Si", 0.3333, 0.3333, 0.5079], ["Si", 0.5, 0.6667, 0.5079], ["Si", 0.5, 0.1667, 0.5079], ["Si", 0.6667, 0.5, 0.5079], ["Si", 0.8333, 0.8333, 0.5079], ["Si", 0.6667, 1.0, 0.5079], ["Si", 0.8333, 0.3333, 0.5079], ["Si", 0.0, 0.6667, 0.5079], ["Si", 0.0, 0.1667, 0.5079], ["C", 0.1667, 0.6667, 0.4936], ["C", 0.3333, 0.0, 0.4936], ["C", 0.1667, 0.1667, 0.4936], ["C", 0.3333, 0.5, 0.4936], ["C", 0.5, 0.8333, 0.4936], ["C", 0.5, 0.3333, 0.4936], ["C", 0.6667, 0.6667, 0.4936], ["C", 0.8333, 0.0, 0.4936], ["C", 0.6667, 0.1667, 0.4936], ["C", 0.8333, 0.5, 0.4936], ["C", 0.0, 0.8333, 0.4936], ["C", 0.0, 0.3333, 0.4936], ["Si", 0.1667, 0.6667, 0.4507], ["Si", 0.3333, 0.0, 0.4507], ["Si", 0.1667, 0.1667, 0.4507], ["Si", 0.3333, 0.5, 0.4507], ["Si", 0.5, 0.8333, 0.4507], ["Si", 0.5, 0.3333, 0.4507], ["Si", 0.6667, 0.6667, 0.4507], ["Si", 0.8333, 0.0, 0.4507], ["Si", 0.6667, 0.1667, 0.4507], ["Si", 0.8333, 0.5, 0.4507], ["Si", 0.0, 0.8333, 0.4507], ["Si", 0.0, 0.3333, 0.4507], ["C", 1.0, 0.5, 0.4366], ["C", 0.1667, 0.8333, 0.4366], ["C", 0.0, 0.0, 0.4366], ["C", 0.1667, 0.3333, 0.4366], ["C", 0.3333, 0.6667, 0.4366], ["C", 0.3333, 0.1667, 0.4366], ["C", 0.5, 0.5, 0.4366], ["C", 0.6667, 0.8333, 0.4366], ["C", 0.5, 1.0, 0.4366], ["C", 0.6667, 0.3333, 0.4366], ["C", 0.8333, 0.6667, 0.4366], ["C", 0.8333, 0.1667, 0.4366], ["Si", 1.0, 0.5, 0.3936], ["Si", 0.1667, 0.8333, 0.3936], ["Si", 0.0, 0.0, 0.3936], ["Si", 0.1667, 0.3333, 0.3936], ["Si", 0.3333, 0.6667, 0.3936], ["Si", 0.3333, 0.1667, 0.3936], ["Si", 0.5, 0.5, 0.3936], ["Si", 0.6667, 0.8333, 0.3936], ["Si", 0.5, 1.0, 0.3936], ["Si", 0.6667, 0.3333, 0.3936], ["Si", 0.8333, 0.6667, 0.3936], ["Si", 0.8333, 0.1667, 0.3936], ["C", 0.1667, 0.6667, 0.3793], ["C", 0.3333, 0.0, 0.3793], ["C", 0.1667, 0.1667, 0.3793], ["C", 0.3333, 0.5, 0.3793], ["C", 0.5, 0.8333, 0.3793], ["C", 0.5, 0.3333, 0.3793], ["C", 0.6667, 0.6667, 0.3793], ["C", 0.8333, 0.0, 0.3793], ["C", 0.6667, 0.1667, 0.3793], ["C", 0.8333, 0.5, 0.3793], ["C", 0.0, 0.8333, 0.3793], ["C", 0.0, 0.3333, 0.3793], ["H", 0.1667, 0.6667, 0.355], ["H", 0.3333, 0.0, 0.355], ["H", 0.1667, 0.1667, 0.355], ["H", 0.3333, 0.5, 0.355], ["H", 0.5, 0.8333, 0.355], ["H", 0.5, 0.3333, 0.355], ["H", 0.6667, 0.6667, 0.355], ["H", 0.8333, 0.0, 0.355], ["H", 0.6667, 0.1667, 0.355], ["H", 0.8333, 0.5, 0.355], ["H", 0.0, 0.8333, 0.355], ["H", 0.0, 0.3333, 0.355], ["Si", 0.9939, 0.5006, 0.0009], ["Si", 0.1625, 0.8289, 0.0001], ["Si", 0.9956, 0.0006, 0.9981], ["Si", 0.1623, 0.3331, 0.9986], ["Si", 0.3303, 0.6665, 0.9995], ["Si", 0.3245, 0.1615, 0.0005], ["Si", 0.495, 0.4974, 0.0022], ["Si", 0.6616, 0.8364, 0.0004], ["Si", 0.4947, 0.0008, 0.9999], ["Si", 0.6577, 0.3338, 0.9992], ["Si", 0.8244, 0.6662, 0.9981], ["Si", 0.8243, 0.1654, 0.9991], ["C", 0.1633, 0.6644, 0.0147], ["C", 0.3274, 0.9971, 0.0143], ["C", 0.1609, 0.1659, 0.0139], ["C", 0.3289, 0.4995, 0.0141], ["C", 0.4955, 0.834, 0.0143], ["C", 0.4922, 0.3293, 0.0149], ["C", 0.662, 0.6685, 0.0141], ["C", 0.8296, 0.001, 0.0135], ["C", 0.6612, 0.1684, 0.0139], ["C", 0.8262, 0.5005, 0.0135], ["C", 0.9947, 0.8316, 0.0127], ["C", 0.9937, 0.3319, 0.0133], ["Si", 0.1663, 0.6664, 0.0573], ["Si", 0.3323, 0.9994, 0.0572], ["Si", 0.1655, 0.1665, 0.0568], ["Si", 0.3321, 0.4998, 0.0571], ["Si", 0.4993, 0.8333, 0.0571], ["Si", 0.4986, 0.3322, 0.0575], ["Si", 0.6665, 0.6675, 0.0572], ["Si", 0.833, 0.0004, 0.0568], ["Si", 0.666, 0.1673, 0.0569], ["Si", 0.832, 0.5003, 0.0568], ["Si", 0.9989, 0.8329, 0.0563], ["Si", 0.9988, 0.3327, 0.0566], ["C", 0.1667, 0.5, 0.0713], ["C", 0.3333, 0.8333, 0.0713], ["C", 0.1667, 1.0, 0.0713], ["C", 0.3333, 0.3333, 0.0713], ["C", 0.5, 0.6667, 0.0713], ["C", 0.5, 0.1667, 0.0713], ["C", 0.6667, 0.5, 0.0713], ["C", 0.8333, 0.8333, 0.0713], ["C", 0.6667, 1.0, 0.0713], ["C", 0.8333, 0.3333, 0.0713], ["C", 0.0, 0.6667, 0.0713], ["C", 0.0, 0.1667, 0.0713], ["Si", 0.1667, 0.5, 0.1143], ["Si", 0.3333, 0.8333, 0.1143], ["Si", 0.1667, 1.0, 0.1143], ["Si", 0.3333, 0.3333, 0.1143], ["Si", 0.5, 0.6667, 0.1143], ["Si", 0.5, 0.1667, 0.1143], ["Si", 0.6667, 0.5, 0.1143], ["Si", 0.8333, 0.8333, 0.1143], ["Si", 0.6667, 1.0, 0.1143], ["Si", 0.8333, 0.3333, 0.1143], ["Si", 0.0, 0.6667, 0.1143], ["Si", 0.0, 0.1667, 0.1143], ["C", 0.1667, 0.6667, 0.1287], ["C", 0.3333, 0.0, 0.1287], ["C", 0.1667, 0.1667, 0.1287], ["C", 0.3333, 0.5, 0.1287], ["C", 0.5, 0.8333, 0.1287], ["C", 0.5, 0.3333, 0.1287], ["C", 0.6667, 0.6667, 0.1287], ["C", 0.8333, 0.0, 0.1287], ["C", 0.6667, 0.1667, 0.1287], ["C", 0.8333, 0.5, 0.1287], ["C", 0.0, 0.8333, 0.1287], ["C", 0.0, 0.3333, 0.1287], ["Si", 0.1667, 0.6667, 0.1715], ["Si", 0.3333, 0.0, 0.1715], ["Si", 0.1667, 0.1667, 0.1715], ["Si", 0.3333, 0.5, 0.1715], ["Si", 0.5, 0.8333, 0.1715], ["Si", 0.5, 0.3333, 0.1715], ["Si", 0.6667, 0.6667, 0.1715], ["Si", 0.8333, 0.0, 0.1715], ["Si", 0.6667, 0.1667, 0.1715], ["Si", 0.8333, 0.5, 0.1715], ["Si", 0.0, 0.8333, 0.1715], ["Si", 0.0, 0.3333, 0.1715], ["C", 1.0, 0.5, 0.1857], ["C", 0.1667, 0.8333, 0.1857], ["C", 0.0, 0.0, 0.1857], ["C", 0.1667, 0.3333, 0.1857], ["C", 0.3333, 0.6667, 0.1857], ["C", 0.3333, 0.1667, 0.1857], ["C", 0.5, 0.5, 0.1857], ["C", 0.6667, 0.8333, 0.1857], ["C", 0.5, 1.0, 0.1857], ["C", 0.6667, 0.3333, 0.1857], ["C", 0.8333, 0.6667, 0.1857], ["C", 0.8333, 0.1667, 0.1857], ["Si", 1.0, 0.5, 0.2287], ["Si", 0.1667, 0.8333, 0.2287], ["Si", 0.0, 0.0, 0.2287], ["Si", 0.1667, 0.3333, 0.2287], ["Si", 0.3333, 0.6667, 0.2287], ["Si", 0.3333, 0.1667, 0.2287], ["Si", 0.5, 0.5, 0.2287], ["Si", 0.6667, 0.8333, 0.2287], ["Si", 0.5, 1.0, 0.2287], ["Si", 0.6667, 0.3333, 0.2287], ["Si", 0.8333, 0.6667, 0.2287], ["Si", 0.8333, 0.1667, 0.2287], ["C", 0.1667, 0.6667, 0.243], ["C", 0.3333, 0.0, 0.243], ["C", 0.1667, 0.1667, 0.243], ["C", 0.3333, 0.5, 0.243], ["C", 0.5, 0.8333, 0.243], ["C", 0.5, 0.3333, 0.243], ["C", 0.6667, 0.6667, 0.243], ["C", 0.8333, 0.0, 0.243], ["C", 0.6667, 0.1667, 0.243], ["C", 0.8333, 0.5, 0.243], ["C", 0.0, 0.8333, 0.243], ["C", 0.0, 0.3333, 0.243], ["H", 0.1667, 0.6667, 0.2673], ["H", 0.3333, 0.0, 0.2673], ["H", 0.1667, 0.1667, 0.2673], ["H", 0.3333, 0.5, 0.2673], ["H", 0.5, 0.8333, 0.2673], ["H", 0.5, 0.3333, 0.2673], ["H", 0.6667, 0.6667, 0.2673], ["H", 0.8333, 0.0, 0.2673], ["H", 0.6667, 0.1667, 0.2673], ["H", 0.8333, 0.5, 0.2673], ["H", 0.0, 0.8333, 0.2673], ["H", 0.0, 0.3333, 0.2673], ["O", 0.9979, 0.0021, 0.9612], ["O", 0.2792, 0.6338, 0.8953], ["Hf", 0.8278, 0.438, 0.818], ["O", 0.9993, 0.8325, 0.7144], ["O", 0.0171, 0.6763, 0.8181], ["O", 0.6581, 0.2458, 0.8342], ["Y", 0.0863, 0.5885, 0.7586], ["O", 0.9934, 0.5115, 0.9634], ["Y", 0.072, 0.6126, 0.8665], ["O", 0.3598, 0.0443, 0.716], ["O", 0.475, 0.3965, 0.861], ["O", 0.9997, 0.4668, 0.9094], ["O", 0.8313, 0.5162, 0.8627], ["Y", 0.3511, 0.8414, 0.6939], ["O", 0.2956, 0.1552, 0.9016], ["O", 0.5037, 0.6129, 0.7693], ["O", 0.3416, 0.6637, 0.6615], ["O", 0.2265, 0.0283, 0.8442], ["O", 0.0554, 0.1592, 0.7756], ["O", 0.1598, 0.3349, 0.962], ["O", 0.3276, 0.6698, 0.9623], ["O", 0.594, 0.3087, 0.9068], ["O", 0.6427, 0.3418, 0.9621], ["Y", 0.618, 0.4913, 0.7664], ["Hf", 0.3328, 0.4626, 0.8743], ["O", 0.0149, 0.3366, 0.7295], ["O", 0.8345, 0.2398, 0.7891], ["O", 0.7459, 0.7763, 0.8501], ["O", 0.0958, 0.753, 0.9069], ["O", 0.8427, 0.4822, 0.7711], ["Y", 0.9956, 0.268, 0.9275], ["O", 0.1992, 0.6481, 0.7155], ["O", 0.3086, 0.4676, 0.7123], ["Hf", 0.4466, 0.3112, 0.9337], ["O", 0.6808, 0.5097, 0.8135], ["O", 0.5009, 0.0041, 0.9632], ["O", 0.2156, 0.3205, 0.8363], ["O", 0.0046, 0.0038, 0.6602], ["O", 0.1838, 0.8568, 0.6618], ["Hf", 0.4881, 0.6187, 0.6895], ["O", 0.009, 0.5084, 0.6582], ["O", 0.4415, 0.49, 0.9136], ["O", 0.7957, 0.1027, 0.9024], ["O", 0.6073, 0.8168, 0.9039], ["Y", 0.389, 0.674, 0.8006], ["Hf", 0.04, 0.2791, 0.8116], ["Y", 0.1251, 0.9582, 0.9297], ["Hf", 0.796, 0.9597, 0.8695], ["O", 0.1457, 0.1298, 0.7221], ["Y", 0.4758, 0.1711, 0.8689], ["O", 0.1498, 0.2986, 0.8921], ["O", 0.8163, 0.783, 0.7677], ["O", 0.6665, 0.3364, 0.6572], ["Hf", 0.5469, 0.2153, 0.6897], ["O", 0.38, 0.2982, 0.762], ["O", 0.4359, 0.6389, 0.8472], ["O", 0.8, 0.6598, 0.9605], ["O", 0.1603, 0.353, 0.66], ["Hf", 0.6782, 0.5722, 0.8574], ["O", 0.8068, 0.1544, 0.9614], ["O", 0.5846, 0.8958, 0.7821], ["O", 0.6515, 0.8092, 0.6595], ["O", 0.1651, 0.9619, 0.7736], ["O", 0.656, 0.8413, 0.962], ["Hf", 0.1644, 0.6485, 0.9352], ["O", 0.9492, 0.1011, 0.8402], ["Hf", 0.6255, 0.0833, 0.8051], ["O", 0.1852, 0.4554, 0.78], ["O", 0.8283, 0.9823, 0.7309], ["Hf", 0.1982, 0.8666, 0.813], ["Hf", 0.7929, 0.3086, 0.7418], ["O", 0.5966, 0.2011, 0.7656], ["Hf", 0.2044, 0.3238, 0.7468], ["O", 0.5025, 0.493, 0.9648], ["Hf", 0.1387, 0.1331, 0.8651], ["Hf", 0.4453, 0.8136, 0.8731], ["Hf", 0.9895, 0.9638, 0.753], ["Hf", 0.1055, 0.4616, 0.6908], ["O", 0.8502, 0.1816, 0.6579], ["O", 0.6594, 0.6431, 0.7166], ["O", 0.7282, 0.6234, 0.9042], ["Y", 0.8082, 0.486, 0.9259], ["O", 0.6427, 0.3823, 0.7198], ["O", 0.2908, 0.7934, 0.8442], ["O", 0.3421, 0.1626, 0.662], ["O", 0.5137, 0.0158, 0.661], ["O", 0.2609, 0.7613, 0.781], ["Hf", 0.6331, 0.9956, 0.9326], ["Hf", 0.3768, 0.1106, 0.7616], ["O", 0.4144, 0.0357, 0.8021], ["O", 0.8356, 0.6589, 0.6593], ["Hf", 0.6202, 0.6637, 0.9346], ["O", 0.5029, 0.4973, 0.6583], ["O", 0.1662, 0.8181, 0.9627], ["Y", 0.7447, 0.0089, 0.6879], ["O", 0.6176, 0.9623, 0.8446], ["O", 0.3189, 0.1518, 0.9628], ["O", 0.9822, 0.984, 0.8913], ["O", 0.0071, 0.4259, 0.8334], ["Hf", 0.8348, 0.6252, 0.7019], ["O", 0.4831, 0.9854, 0.899], ["Hf", 0.153, 0.0107, 0.6876], ["O", 0.532, 0.8121, 0.7129], ["O", 0.9184, 0.5017, 0.7154], ["O", 0.6788, 0.156, 0.7099], ["Hf", 0.6517, 0.8075, 0.7511]]}, "structure_after_r2scan": {"lattice_angstrom": [[9.228, 5.328, 0.0], [-9.228, 5.328, 0.0], [0.0, 0.0, 44.04]], "sites_fractional": [["Si", 0.0032, 0.5012, 0.6217], ["Si", 0.1725, 0.836, 0.6234], ["Si", 0.0013, 0.0009, 0.6226], ["Si", 0.1673, 0.3368, 0.6234], ["Si", 0.3373, 0.6655, 0.623], ["Si", 0.3379, 0.168, 0.6234], ["Si", 0.5029, 0.4979, 0.6211], ["Si", 0.6664, 0.8276, 0.6223], ["Si", 0.5068, 0.0044, 0.6229], ["Si", 0.6714, 0.3354, 0.6206], ["Si", 0.8361, 0.6653, 0.6219], ["Si", 0.8401, 0.1725, 0.6219], ["C", 0.1719, 0.6696, 0.609], ["C", 0.3378, 0.0019, 0.6088], ["C", 0.1698, 0.1686, 0.6097], ["C", 0.3362, 0.5004, 0.6082], ["C", 0.5021, 0.8343, 0.609], ["C", 0.5016, 0.3318, 0.6078], ["C", 0.6698, 0.6651, 0.6076], ["C", 0.8339, 0.9988, 0.6089], ["C", 0.6707, 0.1681, 0.6077], ["C", 0.8372, 0.5014, 0.6074], ["C", 0.004, 0.8345, 0.6091], ["C", 0.004, 0.3363, 0.607], ["Si", 0.1679, 0.6675, 0.5655], ["Si", 0.3341, 0.0003, 0.5655], ["Si", 0.1674, 0.1673, 0.5658], ["Si", 0.3333, 0.5, 0.5653], ["Si", 0.5, 0.8335, 0.5655], ["Si", 0.4995, 0.3325, 0.565], ["Si", 0.6673, 0.6664, 0.5649], ["Si", 0.8333, 0.9995, 0.5655], ["Si", 0.6672, 0.1666, 0.565], ["Si", 0.834, 0.5001, 0.5648], ["Si", 0.0008, 0.8335, 0.5655], ["Si", 0.0007, 0.3339, 0.5649], ["C", 0.1667, 0.5, 0.5509], ["C", 0.3333, 0.8333, 0.5509], ["C", 0.1667, 1.0, 0.5509], ["C", 0.3333, 0.3333, 0.5509], ["C", 0.5, 0.6667, 0.5509], ["C", 0.5, 0.1667, 0.5509], ["C", 0.6667, 0.5, 0.5509], ["C", 0.8333, 0.8333, 0.5509], ["C", 0.6667, 1.0, 0.5509], ["C", 0.8333, 0.3333, 0.5509], ["C", 0.0, 0.6667, 0.5509], ["C", 0.0, 0.1667, 0.5509], ["Si", 0.1667, 0.5, 0.5079], ["Si", 0.3333, 0.8333, 0.5079], ["Si", 0.1667, 1.0, 0.5079], ["Si", 0.3333, 0.3333, 0.5079], ["Si", 0.5, 0.6667, 0.5079], ["Si", 0.5, 0.1667, 0.5079], ["Si", 0.6667, 0.5, 0.5079], ["Si", 0.8333, 0.8333, 0.5079], ["Si", 0.6667, 1.0, 0.5079], ["Si", 0.8333, 0.3333, 0.5079], ["Si", 0.0, 0.6667, 0.5079], ["Si", 0.0, 0.1667, 0.5079], ["C", 0.1667, 0.6667, 0.4936], ["C", 0.3333, 0.0, 0.4936], ["C", 0.1667, 0.1667, 0.4936], ["C", 0.3333, 0.5, 0.4936], ["C", 0.5, 0.8333, 0.4936], ["C", 0.5, 0.3333, 0.4936], ["C", 0.6667, 0.6667, 0.4936], ["C", 0.8333, 0.0, 0.4936], ["C", 0.6667, 0.1667, 0.4936], ["C", 0.8333, 0.5, 0.4936], ["C", 0.0, 0.8333, 0.4936], ["C", 0.0, 0.3333, 0.4936], ["Si", 0.1667, 0.6667, 0.4507], ["Si", 0.3333, 0.0, 0.4507], ["Si", 0.1667, 0.1667, 0.4507], ["Si", 0.3333, 0.5, 0.4507], ["Si", 0.5, 0.8333, 0.4507], ["Si", 0.5, 0.3333, 0.4507], ["Si", 0.6667, 0.6667, 0.4507], ["Si", 0.8333, 0.0, 0.4507], ["Si", 0.6667, 0.1667, 0.4507], ["Si", 0.8333, 0.5, 0.4507], ["Si", 0.0, 0.8333, 0.4507], ["Si", 0.0, 0.3333, 0.4507], ["C", 1.0, 0.5, 0.4366], ["C", 0.1667, 0.8333, 0.4366], ["C", 0.0, 0.0, 0.4366], ["C", 0.1667, 0.3333, 0.4366], ["C", 0.3333, 0.6667, 0.4366], ["C", 0.3333, 0.1667, 0.4366], ["C", 0.5, 0.5, 0.4366], ["C", 0.6667, 0.8333, 0.4366], ["C", 0.5, 1.0, 0.4366], ["C", 0.6667, 0.3333, 0.4366], ["C", 0.8333, 0.6667, 0.4366], ["C", 0.8333, 0.1667, 0.4366], ["Si", 1.0, 0.5, 0.3936], ["Si", 0.1667, 0.8333, 0.3936], ["Si", 0.0, 0.0, 0.3936], ["Si", 0.1667, 0.3333, 0.3936], ["Si", 0.3333, 0.6667, 0.3936], ["Si", 0.3333, 0.1667, 0.3936], ["Si", 0.5, 0.5, 0.3936], ["Si", 0.6667, 0.8333, 0.3936], ["Si", 0.5, 1.0, 0.3936], ["Si", 0.6667, 0.3333, 0.3936], ["Si", 0.8333, 0.6667, 0.3936], ["Si", 0.8333, 0.1667, 0.3936], ["C", 0.1667, 0.6667, 0.3793], ["C", 0.3333, 0.0, 0.3793], ["C", 0.1667, 0.1667, 0.3793], ["C", 0.3333, 0.5, 0.3793], ["C", 0.5, 0.8333, 0.3793], ["C", 0.5, 0.3333, 0.3793], ["C", 0.6667, 0.6667, 0.3793], ["C", 0.8333, 0.0, 0.3793], ["C", 0.6667, 0.1667, 0.3793], ["C", 0.8333, 0.5, 0.3793], ["C", 0.0, 0.8333, 0.3793], ["C", 0.0, 0.3333, 0.3793], ["H", 0.1667, 0.6667, 0.355], ["H", 0.3333, 0.0, 0.355], ["H", 0.1667, 0.1667, 0.355], ["H", 0.3333, 0.5, 0.355], ["H", 0.5, 0.8333, 0.355], ["H", 0.5, 0.3333, 0.355], ["H", 0.6667, 0.6667, 0.355], ["H", 0.8333, 0.0, 0.355], ["H", 0.6667, 0.1667, 0.355], ["H", 0.8333, 0.5, 0.355], ["H", 0.0, 0.8333, 0.355], ["H", 0.0, 0.3333, 0.355], ["Si", 0.9956, 0.5005, 0.001], ["Si", 0.1648, 0.8283, 0.0001], ["Si", 0.9982, 0.0002, 0.9979], ["Si", 0.1637, 0.3332, 0.9989], ["Si", 0.3322, 0.6659, 1.0], ["Si", 0.3265, 0.1617, 0.0007], ["Si", 0.4964, 0.4966, 0.002], ["Si", 0.663, 0.8346, 0.0006], ["Si", 0.4971, 1.0, 0.9999], ["Si", 0.6597, 0.3329, 0.9996], ["Si", 0.8267, 0.6656, 0.9984], ["Si", 0.8266, 0.1647, 0.9991], ["C", 0.1647, 0.6639, 0.0148], ["C", 0.3297, 0.997, 0.0141], ["C", 0.1626, 0.1658, 0.0139], ["C", 0.3307, 0.499, 0.0142], ["C", 0.4974, 0.8335, 0.0144], ["C", 0.494, 0.3291, 0.015], ["C", 0.6634, 0.6674, 0.0141], ["C", 0.8314, 0.0001, 0.0133], ["C", 0.6632, 0.1677, 0.0139], ["C", 0.8279, 0.4999, 0.0136], ["C", 0.9968, 0.8314, 0.0126], ["C", 0.995, 0.3317, 0.0133], ["Si", 0.1665, 0.6662, 0.0573], ["Si", 0.3327, 0.9993, 0.0571], ["Si", 0.1657, 0.1664, 0.0568], ["Si", 0.3326, 0.4997, 0.0571], ["Si", 0.4995, 0.8333, 0.0571], ["Si", 0.4987, 0.332, 0.0575], ["Si", 0.6665, 0.6672, 0.0571], ["Si", 0.8334, 0.0002, 0.0567], ["Si", 0.6663, 0.1671, 0.0568], ["Si", 0.8323, 0.5001, 0.0568], ["Si", 0.9992, 0.8328, 0.0563], ["Si", 0.9988, 0.3326, 0.0566], ["C", 0.1667, 0.5, 0.0713], ["C", 0.3333, 0.8333, 0.0713], ["C", 0.1667, 1.0, 0.0713], ["C", 0.3333, 0.3333, 0.0713], ["C", 0.5, 0.6667, 0.0713], ["C", 0.5, 0.1667, 0.0713], ["C", 0.6667, 0.5, 0.0713], ["C", 0.8333, 0.8333, 0.0713], ["C", 0.6667, 1.0, 0.0713], ["C", 0.8333, 0.3333, 0.0713], ["C", 0.0, 0.6667, 0.0713], ["C", 0.0, 0.1667, 0.0713], ["Si", 0.1667, 0.5, 0.1143], ["Si", 0.3333, 0.8333, 0.1143], ["Si", 0.1667, 1.0, 0.1143], ["Si", 0.3333, 0.3333, 0.1143], ["Si", 0.5, 0.6667, 0.1143], ["Si", 0.5, 0.1667, 0.1143], ["Si", 0.6667, 0.5, 0.1143], ["Si", 0.8333, 0.8333, 0.1143], ["Si", 0.6667, 1.0, 0.1143], ["Si", 0.8333, 0.3333, 0.1143], ["Si", 0.0, 0.6667, 0.1143], ["Si", 0.0, 0.1667, 0.1143], ["C", 0.1667, 0.6667, 0.1287], ["C", 0.3333, 0.0, 0.1287], ["C", 0.1667, 0.1667, 0.1287], ["C", 0.3333, 0.5, 0.1287], ["C", 0.5, 0.8333, 0.1287], ["C", 0.5, 0.3333, 0.1287], ["C", 0.6667, 0.6667, 0.1287], ["C", 0.8333, 0.0, 0.1287], ["C", 0.6667, 0.1667, 0.1287], ["C", 0.8333, 0.5, 0.1287], ["C", 0.0, 0.8333, 0.1287], ["C", 0.0, 0.3333, 0.1287], ["Si", 0.1667, 0.6667, 0.1715], ["Si", 0.3333, 0.0, 0.1715], ["Si", 0.1667, 0.1667, 0.1715], ["Si", 0.3333, 0.5, 0.1715], ["Si", 0.5, 0.8333, 0.1715], ["Si", 0.5, 0.3333, 0.1715], ["Si", 0.6667, 0.6667, 0.1715], ["Si", 0.8333, 0.0, 0.1715], ["Si", 0.6667, 0.1667, 0.1715], ["Si", 0.8333, 0.5, 0.1715], ["Si", 0.0, 0.8333, 0.1715], ["Si", 0.0, 0.3333, 0.1715], ["C", 1.0, 0.5, 0.1857], ["C", 0.1667, 0.8333, 0.1857], ["C", 0.0, 0.0, 0.1857], ["C", 0.1667, 0.3333, 0.1857], ["C", 0.3333, 0.6667, 0.1857], ["C", 0.3333, 0.1667, 0.1857], ["C", 0.5, 0.5, 0.1857], ["C", 0.6667, 0.8333, 0.1857], ["C", 0.5, 1.0, 0.1857], ["C", 0.6667, 0.3333, 0.1857], ["C", 0.8333, 0.6667, 0.1857], ["C", 0.8333, 0.1667, 0.1857], ["Si", 1.0, 0.5, 0.2287], ["Si", 0.1667, 0.8333, 0.2287], ["Si", 0.0, 0.0, 0.2287], ["Si", 0.1667, 0.3333, 0.2287], ["Si", 0.3333, 0.6667, 0.2287], ["Si", 0.3333, 0.1667, 0.2287], ["Si", 0.5, 0.5, 0.2287], ["Si", 0.6667, 0.8333, 0.2287], ["Si", 0.5, 1.0, 0.2287], ["Si", 0.6667, 0.3333, 0.2287], ["Si", 0.8333, 0.6667, 0.2287], ["Si", 0.8333, 0.1667, 0.2287], ["C", 0.1667, 0.6667, 0.243], ["C", 0.3333, 0.0, 0.243], ["C", 0.1667, 0.1667, 0.243], ["C", 0.3333, 0.5, 0.243], ["C", 0.5, 0.8333, 0.243], ["C", 0.5, 0.3333, 0.243], ["C", 0.6667, 0.6667, 0.243], ["C", 0.8333, 0.0, 0.243], ["C", 0.6667, 0.1667, 0.243], ["C", 0.8333, 0.5, 0.243], ["C", 0.0, 0.8333, 0.243], ["C", 0.0, 0.3333, 0.243], ["H", 0.1667, 0.6667, 0.2673], ["H", 0.3333, 0.0, 0.2673], ["H", 0.1667, 0.1667, 0.2673], ["H", 0.3333, 0.5, 0.2673], ["H", 0.5, 0.8333, 0.2673], ["H", 0.5, 0.3333, 0.2673], ["H", 0.6667, 0.6667, 0.2673], ["H", 0.8333, 0.0, 0.2673], ["H", 0.6667, 0.1667, 0.2673], ["H", 0.8333, 0.5, 0.2673], ["H", 0.0, 0.8333, 0.2673], ["H", 0.0, 0.3333, 0.2673], ["O", 0.0039, 0.0024, 0.9609], ["O", 0.2869, 0.6275, 0.8953], ["Hf", 0.8349, 0.4302, 0.8185], ["O", 0.0031, 0.8232, 0.7142], ["O", 0.0247, 0.6714, 0.8189], ["O", 0.6674, 0.2378, 0.8343], ["Y", 0.0941, 0.5821, 0.7588], ["O", 0.9949, 0.5128, 0.9635], ["Y", 0.0809, 0.6053, 0.8667], ["O", 0.366, 0.0402, 0.7162], ["O", 0.4839, 0.3884, 0.8611], ["O", 0.0082, 0.4591, 0.9098], ["O", 0.8392, 0.5086, 0.8628], ["Y", 0.3571, 0.8377, 0.694], ["O", 0.3052, 0.1496, 0.9018], ["O", 0.5129, 0.6073, 0.7696], ["O", 0.3441, 0.6615, 0.6615], ["O", 0.2356, 0.0211, 0.8448], ["O", 0.0641, 0.151, 0.7756], ["O", 0.1609, 0.3368, 0.9624], ["O", 0.331, 0.6682, 0.9627], ["O", 0.6034, 0.3009, 0.907], ["O", 0.6459, 0.3405, 0.9624], ["Y", 0.6263, 0.4856, 0.7665], ["Hf", 0.343, 0.4562, 0.8743], ["O", 0.0206, 0.3292, 0.7292], ["O", 0.8414, 0.2282, 0.7885], ["O", 0.7595, 0.7717, 0.8507], ["O", 0.1022, 0.747, 0.9068], ["O", 0.8524, 0.4741, 0.7715], ["Y", 0.0024, 0.2567, 0.9272], ["O", 0.2058, 0.6441, 0.7156], ["O", 0.3153, 0.4638, 0.7123], ["Hf", 0.4564, 0.3071, 0.934], ["O", 0.6874, 0.5009, 0.8136], ["O", 0.506, 0.0015, 0.963], ["O", 0.2244, 0.3147, 0.8361], ["O", 0.0056, 0.0011, 0.6605], ["O", 0.1865, 0.8519, 0.6616], ["Hf", 0.4929, 0.616, 0.6894], ["O", 0.0098, 0.5085, 0.6585], ["O", 0.4522, 0.4854, 0.9131], ["O", 0.8013, 0.0954, 0.9024], ["O", 0.616, 0.8115, 0.9039], ["Y", 0.3967, 0.6675, 0.8011], ["Hf", 0.0495, 0.2722, 0.8112], ["Y", 0.1319, 0.9547, 0.93], ["Hf", 0.8041, 0.9555, 0.8691], ["O", 0.1507, 0.1222, 0.7218], ["Y", 0.4842, 0.1643, 0.8693], ["O", 0.1609, 0.2923, 0.8922], ["O", 0.8228, 0.7762, 0.7678], ["O", 0.6687, 0.3359, 0.6576], ["Hf", 0.5521, 0.2093, 0.6897], ["O", 0.3862, 0.2911, 0.762], ["O", 0.45, 0.6337, 0.8476], ["O", 0.8039, 0.6582, 0.9607], ["O", 0.1619, 0.3508, 0.6601], ["Hf", 0.6874, 0.5665, 0.8575], ["O", 0.8113, 0.1529, 0.9613], ["O", 0.5908, 0.8875, 0.7825], ["O", 0.6533, 0.8084, 0.6595], ["O", 0.1719, 0.9546, 0.7739], ["O", 0.6577, 0.8362, 0.9622], ["Hf", 0.1689, 0.643, 0.9355], ["O", 0.9584, 0.0955, 0.84], ["Hf", 0.6331, 0.0764, 0.8048], ["O", 0.1931, 0.4478, 0.7797], ["O", 0.8359, 0.9781, 0.7315], ["Hf", 0.206, 0.8598, 0.8134], ["Hf", 0.8008, 0.3007, 0.7418], ["O", 0.6032, 0.1945, 0.7656], ["Hf", 0.2107, 0.3159, 0.746], ["O", 0.5058, 0.4908, 0.9647], ["Hf", 0.1466, 0.1268, 0.865], ["Hf", 0.4537, 0.8068, 0.8734], ["Hf", 0.996, 0.9553, 0.7527], ["Hf", 0.1067, 0.4583, 0.6905], ["O", 0.8516, 0.1814, 0.6583], ["O", 0.6658, 0.6385, 0.7161], ["O", 0.7342, 0.6143, 0.9043], ["Y", 0.8158, 0.4797, 0.9262], ["O", 0.6521, 0.3793, 0.7198], ["O", 0.2994, 0.783, 0.8437], ["O", 0.3422, 0.159, 0.662], ["O", 0.5157, 0.0148, 0.661], ["O", 0.2683, 0.7542, 0.7813], ["Hf", 0.6393, 0.9907, 0.9331], ["Hf", 0.3834, 0.104, 0.7619], ["O", 0.4221, 0.0287, 0.8022], ["O", 0.8373, 0.6592, 0.6592], ["Hf", 0.629, 0.6602, 0.9348], ["O", 0.5046, 0.4951, 0.6581], ["O", 0.1699, 0.8159, 0.9628], ["Y", 0.7557, 0.0059, 0.688], ["O", 0.6262, 0.9558, 0.8446], ["O", 0.3225, 0.1527, 0.963], ["O", 0.9902, 0.9813, 0.8917], ["O", 0.0156, 0.4194, 0.8328], ["Hf", 0.8376, 0.6146, 0.7011], ["O", 0.4886, 0.9773, 0.899], ["Hf", 0.1552, 0.0036, 0.6869], ["O", 0.539, 0.8096, 0.7132], ["O", 0.926, 0.4947, 0.7154], ["O", 0.6845, 0.15, 0.7098], ["Hf", 0.6582, 0.8019, 0.7511]]}, "definitions": "The barrier for holes is the channel's valence edge less the insulator's, and that for electrons is the insulator's conduction edge less the channel's. By our own rule, the glass's valence edge passes over one filled level for every 20 anions, which in oxides usually puts it 0.2 to 0.7 eV under the highest, and with nitrogen can put it further. Its conduction edge passes over up to as many empty levels that are spread over fewer than ten atoms.", "run_times": ["r²SCAN and HSE06 on the channel's crystal (8 atoms): 8 s on 16 vCPUs (Intel Xeon).", "melt, quench and vibrations of the glass with PET-MAD, 6 runs (97 atoms): 1,533 to 2,542 s each on 4 vCPUs (AMD EPYC).", "r²SCAN relaxation of the glass in the DFT code, 6 runs (97 atoms): 140 to 791 s each on 16 vCPUs (AMD EPYC, Intel Xeon).", "levels of the glass in the DFT code, once with HSE06 and twice with dielectric-dependent PBE0, 6 runs (97 atoms): 467 to 721 s each on 16 vCPUs (AMD EPYC, Intel Xeon).", "melt and quench of the insulator on the channel with PET-MAD, 10 runs (274 atoms): 787 to 1,891 s each on 16 vCPUs (AMD EPYC, Intel Xeon).", "r²SCAN relaxation of the stack in the DFT code, 10 runs (370 atoms): 219 to 894 s each on 16 vCPUs (AMD EPYC, Intel Xeon)."]}